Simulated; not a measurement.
{"formula": "AcAgHg", "space_group": "P-6m2", "property": "electric field gradients and quadrupole couplings", "method": {"name": "r²SCAN", "program": "dft", "known_error": "These runs use's own PAW data, which differ from the ground state's."}, "notes": ["The gradients are for atoms at rest. Vzz is the tensor's principal value of largest size. A coupling is the size of eQVzz/h, for the isotope's tabulated quadrupole moment Q (Stone, IAEA, INDC(NDS)-0833, 2021).", "Spin–orbit coupling is left out, which can move the gradients at and beside Hg. In our tests it moved some heavy elements' by next to nothing, and Bi's in Bi₂Se₃ by over half.", "We haven't compared a gradient at Ac and Hg with measurement, so the known error doesn't cover it."], "caution": "Some of these results are doubtful; see the notes after them.", "values": {"sites": {"Ac": {"Vzz_1e21_V_per_m2": 13.1, "asymmetry": 0.0}, "Ag": {"Vzz_1e21_V_per_m2": 15.0, "asymmetry": 0.0}, "Hg": {"Vzz_1e21_V_per_m2": 38.6, "asymmetry": 0.0, "Vzz_axis": "along c", "isotope": "201Hg", "quadrupole_coupling_size_MHz": 361, "highest_NQR_line_MHz": 181}}}, "structure": {"cell": {"a": 4.962, "c": 3.921}, "sites": [["Ac", "1a", 0, 0, 0], ["Ag", "1d", "1/3", "2/3", 0.5], ["Hg", "1f", "2/3", "1/3", 0.5]], "relaxed_in": "r²SCAN", "starting_structure": "a calculated one from the Open Quantum Materials Database"}, "ground_state": {"method": "r²SCAN", "program": "dft", "energy_above_hull_meV_per_atom": 0, "magnetic_order": "none"}, "notes_on_the_results": {"notes": ["At Ac and Ag, a coarser mesh of k-points may change the gradient by up to a quarter, or by 0.04 × 10²¹ V/m² where it is small."]}, "run_times": {"this_property": ["r²SCAN single point with electric field gradients (3 atoms, 15,341 k-points): 57 s on 4 vCPUs (Intel Xeon).", "r²SCAN single point with electric field gradients on a coarser k-mesh as a check (3 atoms, 6,069 k-points): 36 s on 4 vCPUs (Intel Xeon).", "Together these used 6.2 vCPU-minutes."]}}